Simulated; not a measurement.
{"formula": "Ga3O3N", "space_group": "R-3m", "property": "band gap", "method": {"name": "HSE06, without phonons or spin–orbit coupling, but for the values that name the coupling", "program": "dft", "known_error": "In our tests on 31 oxides and halides of Zn, Cd, Ga, In, Ge, Sn or Sb, HSE06's gap was nearly always narrower than the measured one, by 0.55 eV on average."}, "caution": "The crystal's structure or ground state is in some doubt; see the notes after the results.", "structure": {"cell": {"a": 5.841, "c": 14.555}, "sites": [["Ga", "3a", 0, 0, 0], ["Ga", "6c", 0, 0, 0.3631], ["Ga", "9d", 0.5, 0, 0.5], ["O", "18h", 0.1596, 0.8404, 0.0805], ["N", "6c", 0, 0, 0.2329]], "relaxed_in": "r²SCAN", "starting_structure": "a calculated one from the Materials Project"}, "values": {"band_gap_eV": 3.43, "gap_type": "direct", "valence_top_at": "Γ", "conduction_bottom_at": "Γ", "least_direct_gap_eV": 3.43, "band_gap_with_spin_orbit_eV": 3.43}, "ground_state": {"method": "r²SCAN", "program": "dft", "energy_above_hull_meV_per_atom": 49, "band_gap_eV": 2.46, "magnetic_order": "none"}, "notes_on_the_results": {"notes": ["Spin–orbit coupling doesn't change the gap in r²SCAN on this structure, and so is taken not to change HSE06's.", "The remaining notes are on the crystal's structure and ground state.", "Learned potentials relaxed some other structures of this formula and put them higher, and DFT didn't calculate them, so one may still be lower."]}, "run_times": {"this_property": ["HSE06 single point (14 atoms, 4×4×4 k-mesh): 9 s on 16 vCPUs (AMD EPYC).", "r²SCAN+SOC single point with band energies (14 atoms, 4×4×4 k-mesh, with a search for the band edges over many further k-points): 5 s on 16 vCPUs (AMD EPYC).", "Together these used 3.7 vCPU-minutes.", "Of these, the runs added for a study of the band edges with spin–orbit coupling (methods run: r²SCAN+SOC) used 80 vCPU-seconds.", "A calculation may also rest on runs that weren't added for it."]}}